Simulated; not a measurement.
{"formula": "CaLa2Cr2Ti2O12", "space_group": "C2", "property": "band gap and magnetic moments under pressure", "method": {"name": "r²SCAN+U (U = 1 eV on Cr and 1.4 eV on Ti), from cells of slightly less and more volume with the shape and atoms relaxed, at 0 K", "program": "dft", "known_error": "In our tests of r²SCAN on nine mostly stiff crystals without moments, the gap's dE/d ln V was on average 1.0 eV from the measured one and its dE/dP 7 meV per GPa, though a soft crystal's error per GPa can be many times that, and those tests say nothing of a magnet's slopes."}, "notes": ["The remaining notes are on the crystal's structure and ground state.", "r²SCAN+U can choose the wrong magnetic order, or give one to a crystal that really has none."], "caution": "Some of these results are doubtful; see the notes after them.", "values": {"gap_slope_with_pressure_meV_per_GPa": 0.4, "gap_slope_with_log_volume_eV": -0.07, "least_direct_gap_slope_with_log_volume_eV": null, "log_moment_slope_with_log_volume": 0.54, "hydrostatic_bulk_modulus_GPa": 193}, "structure": {"cell": {"a": 7.53, "b": 7.794, "c": 7.57, "beta": 90.04}, "sites": [["Ca", "2a", 0, 0, 0], ["La", "2a", 0, 0.5025, 0], ["La", "2b", 0, 0.9914, 0.5], ["Cr", "4c", 0.2481, 0.7469, 0.7468], ["Ti", "4c", 0.2479, 0.2474, 0.7432], ["O", "4c", 0.0036, 0.7347, 0.7155], ["O", "4c", 0.0049, 0.2585, 0.2032], ["O", "4c", 0.2079, 0.7483, 0.9959], ["O", "4c", 0.2117, 0.2474, 0.4945], ["O", "4c", 0.2236, 0.9987, 0.7602], ["O", "4c", 0.2262, 0.9969, 0.2389]], "relaxed_in": "r²SCAN+U (U = 1 eV on Cr and 1.4 eV on Ti)", "starting_structure": "a calculated one from the Alexandria database"}, "ground_state": {"method": "r²SCAN+U", "program": "dft", "energy_above_hull_meV_per_atom": 97, "band_gap_eV": 0.33, "magnetic_order": "antiferromagnetic"}, "notes_on_the_results": {"notes": ["With 1% less and more volume (steps of 0.01 in ln V), and the shape and atoms relaxed, in the same magnetic order, the pressure changes by +1.96 and −1.89 GPa, which is a bulk modulus of 193 GPa. Each 1% of volume changes a by 0.34%, b by 0.33% and c by 0.32%, and the angles too.", "The r²SCAN+U gap changes by 0 meV when squeezed and by −1 meV when stretched, so dE/d ln V is −0.07 eV and dE/dP is 0.4 meV per GPa.", "The least direct gap is given no slope, since the cell folds the bands of a smaller one.", "The integral of the spin density's size, which is 0.25 μB per atom, changes by −0.53% when squeezed and by +0.56% when stretched, so d ln m/d ln V is 0.54.", "A slope of under 1 eV in the volume is within the method's error, so even its sign is unsure.", "The remaining notes are on the crystal's structure and ground state.", "The crystal's relaxation began in space group P1 with 19 atoms in the primitive cell, and ended within 0.03 Å of the higher symmetry of space group C2.", "In our tests on oxides of tetravalent or pentavalent Cr, so narrow a gap in r²SCAN with a U was typically a quarter of HSE06's. So it may be several times too narrow, though the only one that we could set against measurement was too wide."]}, "run_times": {"this_property": ["r²SCAN+U relaxation in a fixed cell, 11 runs (38 atoms, 96 k-points, spin-polarised): from 3.1 min (1 step) to 20 min (9 steps) on 16 vCPUs (AMD EPYC), summing to 2.2 h.", "r²SCAN+U single point with band energies, 3 runs (38 atoms, 96 k-points, bands at 44 k-points, spin-polarised): 1.7 to 2.6 min each on 16 vCPUs (AMD EPYC), summing to 6.1 min.", "Together these used 36 vCPU-hours."]}}